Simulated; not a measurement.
{"formula": "ZnTe", "space_group": "F-43m", "property": "point defect", "of": {"defect": "Cl on Te's site"}, "method": {"name": "r²SCAN+rVV10 supercell at one k-point, searched from several starting structures in PBEsol, corrected for its size, and set against HSE06's band edges, with the energies of the states that are stable or nearly so from a larger supercell of 128 atoms", "program": "VASP 6.6.1, with our DFT code for the band edges and the permittivity, and pydefect 0.10.1 for the correction", "known_error": "This sort of defect wasn't checked systematically, but donors' levels deeper than 0.1 eV were 0.4 eV from measured ones on average, and anion vacancies' 0.6 eV; formation energies were 0.5 eV off for Schottky and Frenkel pairs, nearly all in halides, and a like calculation of neutral oxygen vacancies was 0.8 eV off; those tests had no larger supercell."}, "notes": ["Charges from +1 to −1 were calculated, in a supercell of 54 atoms whose images lie 12.9 Å apart. There, at one mean-value k-point, away from Γ, VASP relaxed 14 defect structures with PBEsol, and then, with r²SCAN+rVV10, the best at each charge that the defect held. A relaxation stops, often at its first step in the second functional, once it is predicted to gain under 4 meV more in the first or 8 meV in the second, and that gain is counted. One that runs out of steps may have up to 50 meV left. The size correction (after Kumagai and Oba) uses a static permittivity of 10.3.", "Cl₂ is taken as no richer than at 1000 K and 1 bar, and all else is at 0 K.", "Only the nearest neighbours are listed, so longer bonds may be left out.", "The remaining notes are on the crystal's structure and ground state.", "The gap in r²SCAN+rVV10 is typically 20 to 30% too narrow, by our tests.", "With spin–orbit coupling a gap in r²SCAN+rVV10 is usually too narrow, so it needn't be nearer the real one than the gap without."], "caution": "Some of these results are doubtful; see the notes after them.", "values": {"host_band_gap_eV": 2.32, "stable_charges": [1, -1], "further_charges_may_be_stable": true, "transition_levels": [{"charges": "+1/-1", "above_valence_band_eV": null, "below_conduction_band_eV": null}], "formation_energy_with_fermi_level_at_valence_band_top_eV": {"+1": 0.0, "0": 2.14, "-1": 3.34}, "formation_energy_with_fermi_level_in_mid_gap_eV": 1.16, "growth_for_these_energies": {"favours_the_defect": "most", "chemical_potentials_from_elements_at_0_K_eV": {"Cl": -2.13, "Te": -1.07}, "in_equilibrium_with": ["elemental Zn", "solid ZnCl₂ from the Materials Project"]}, "capture_of_a_carrier": {"charge_before": -1, "captures": "hole", "zero_phonon_line_eV": 1.19, "relaxation_energy_eV": 0.52, "mean_phonon_energy_meV": 18, "huang_rhys_factor": null, "classical_barrier_to_nonradiative_capture_eV": 0.22, "emission_peak_if_radiative_eV": 0.68, "emission_width_at_300_K_eV": 0.39}}, "structure": {"cell": {"a": 6.082}, "sites": [["Zn", "4a", 0, 0, 0], ["Te", "4c", 0.25, 0.25, 0.25]], "relaxed_in": "r²SCAN+rVV10", "starting_structure": "a measured one from the Crystallography Open Database"}, "ground_state": {"method": "r²SCAN+rVV10", "program": "our DFT code", "energy_above_hull_meV_per_atom": 0, "magnetic_order": "none"}, "notes_on_the_results": {"notes": ["Aligned by the mean electrostatic potential, HSE06's valence-band top lies 0.26 eV below r²SCAN+rVV10's, and its conduction-band bottom 0.22 eV above r²SCAN+rVV10's, whose gap is 1.84 eV with the supercell's settings. These values leave out spin–orbit coupling, which narrows the ground state's gap by 0.28 eV. Unless it is said below, a deep level stays put while those edges move, so its depth changes by that edge's shift.", "With r²SCAN+rVV10, VASP also relaxed the states that are stable or nearly so in a larger supercell, of 128 atoms whose images lie 17.2 Å apart, and corrected them likewise. That changed their energies by 0.00 eV at +1, +0.04 eV at 0, +0.07 eV at 0 with the electron trapped and −0.01 eV at −1. The results include those changes, while the structures, the relaxation that follows a capture and any other state's energy are the first cell's. Counting from the valence-band top, the first cell alone gave (+1/−1) at 1.68 eV. Not all of that is settled.", "It isn't clear whether one of its orbitals shifts with a band edge from r²SCAN to HSE06, which leaves its donor level and its acceptor level unsettled.", "At a charge of +1, it has 3 Zn at 2.53 to 2.63 Å, where Te had 4 Zn at 2.63 Å (of which 1 Zn is now 3.43 Å away), and lies 0.3 Å off the site. At a charge of −1, it has 2 Zn at 2.37 Å, where Te had 4 Zn at 2.63 Å (of which 2 Zn are now 2.96 to 3.04 Å away), and lies 0.8 Å off the site, and 2 Zn atoms have moved 1.0 to 1.1 Å off their sites.", "At a charge of −1 the defect can capture a hole from the valence-band top, which frees 1.19 eV. The atoms then move, by 14.4 amu^½ Å in mass-weighted distance, and give 0.52 eV to phonons, so the emission peaks at 0.68 eV. Of that relaxation, 0.05 eV is the correction for the cell's size, mostly for the ions' polarisation beyond it. The motion and its forces are only those within the cell. By the forces that set off that motion, the phonons' mean energy is 18 meV, and so the Huang–Rhys factor is 29. That makes the band 0.23 eV wide at half its height in the cold, and 0.39 eV at 300 K. The two states' parabolas cross 0.22 eV up, which is the classical barrier to capture without light. Any error in HSE06's gap passes into these energies. This capture is at the level (0/−1), 1.19 eV above the valence-band top and 1.13 eV below the conduction-band bottom. That isn't among the levels above, since the state at a charge of 0 misses being stable by 0.48 eV where it comes nearest. In that state, with one unpaired electron and 48% of the atoms' spin on three Zn and one Cl, it has 4 Zn at 2.54 to 2.69 Å, where Te had 4 Zn at 2.63 Å. Stiff modes rule the phonons' mean energy, and far softer ones the atoms' motion, so that Huang–Rhys factor can't be trusted. In our tests in GaN, this method's emission peaks were 0.15 to 0.9 eV too low.", "These further numbers aren't settled. At a charge of 0 the search for a trapped electron found one that is bound by 0.24 eV, but only 20% of it lies on its leading atom. The distortion that traps the electron costs 0.26 eV, so that its light would peak at 1.82 eV.", "These numbers aren't settled, and are only for information. Counted from the valence-band top, the runs put the level (+1/−1) at 1.67 eV.", "The functionals r²SCAN+rVV10 and DD-RSH-CAM agree that this defect can turn positive (a donor level) or negative (an acceptor level), and that it is stable at a charge of +1 and −1. A level counts here however deep it is, and needn't dope the crystal. Further charges may be stable in r²SCAN+rVV10. The defect has no settled list of charges in HSE06. No level has a value in two of them. These results aren't independent: each hybrid starts from r²SCAN+rVV10's structures and spins and tries no other charge, and r²SCAN+rVV10 takes HSE06's band edges."]}, "run_times": {"this_property": ["Our DFT code, r²SCAN single point, 2 runs (2 atoms): 4 s (6×6×6 k-mesh) and 5 s (9×9×9 k-mesh) on 4 vCPUs (AMD EPYC).", "Our DFT code, r²SCAN single point with band energies, 3 runs (2 atoms): from 3 s (6×6×6 k-mesh, bands at 9 k-points) to 4 s (6×6×6 k-mesh, bands at 45 k-points) on 4 vCPUs (AMD EPYC), summing to 10 s.", "Our DFT code, HSE06 single point with band energies (2 atoms, 6×6×6 k-mesh, bands at 3 k-points): 14 s on 16 vCPUs (AMD EPYC).", "Our DFT code, r²SCAN DFPT Γ-point phonons, permittivity and Born charges with their ground state (2 atoms, 7×7×7 k-mesh, further k-points of its own for the field's response): 13 s on 4 vCPUs (AMD EPYC).", "pydefect, finite-size charge corrections, 27 runs: 1 to 4 s each on 4 vCPUs, summing to 60 s.", "Its runs, timed or not, include those on the perfect crystal, and any on an element, but not those behind its hull of competing phases."]}}